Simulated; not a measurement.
{"formula": "Na4U3HfN8", "space_group": "R-3m", "property": "orbital make-up of the electronic states", "method": {"name": "r²SCAN, with Löwdin's projections of the states", "program": "our DFT code", "known_error": "In our tests on 61 crystals, our DFT code and VASP agreed within 0.05 eV on a centre and 1 point on a share nine times in ten, but another choice of orbitals often changes a share by 10 to 60% of itself, and typically moves a centre by 0.1 eV, or by 0.3 for an early metal's d and 0.7 for a metal's p."}, "notes": ["Our DFT code projects the states on free atoms' orbitals, made orthogonal by Löwdin's method, and our own script averages over energy, so counts and shares are approximate.", "A shell's centre is the mean energy of the middle 80% of its filled states, over all its element's atoms, and its marks are the means around their 10% and 90% points. Its count includes its share of the bonds, so a formally empty shell has one too.", "What a shell has below the lowest energy that is counted, as in the 2s bands of N, O and F, is left out, so its count can be short.", "Energies are from the valence-band top, and states are counted down to −12 eV. A shell may have gaps between its marks, so its centre is a mean and needn't be a level. Weight in a distant band can pull a mark far out, and the centre too.", "In reality the 5f states of U are much changed by spin–orbit coupling and by correlation, which are left out, so their figures are only a rough guide.", "The shares of the highest filled and the lowest empty state are means over any states that are degenerate with them. Those within 0.3 eV can differ, since a flatter band nearby can outweigh that state.", "The rest of the states lies in shells that aren't named, such as most elements' outer s, or in no orbital, as between the atoms. Most metals' empty p shells aren't projected on, so their neighbours' counts and shares take in part of that weight.", "The d shell of U is wide enough to take in part of the neighbours' states, so its weight in the filled states can be too high.", "These states are calculated without spin–orbit coupling, which would split Hf 5d.", "The remaining notes are on the crystal's structure and ground state.", "A partly filled 5f shell has several states in r²SCAN, and a calculation can end in one that is up to 0.1 eV per atom above the lowest, with another gap and another ranking of the magnetic orders. In our tests against measurement, r²SCAN bound U₂N₃ too strongly, by 0.12 to 0.15 eV per atom, though it had UN's formation energy right.", "The ground state's moments on uranium are the spins alone, without the orbital moments that spin–orbit coupling brings. The real moments on uranium, and their order, may be quite different, or they may vanish.", "r²SCAN puts the filled 5f levels of uranium too high and the empty ones too low, so the real gap may be much wider than r²SCAN's.", "The ground state's band edges weren't searched for again with spin–orbit coupling, so its gap with that may be too wide. The ground state's two gaps alone don't show whether spin–orbit coupling has inverted the bands.", "With spin–orbit coupling a gap in r²SCAN is usually too narrow, unless the bands are inverted, so it needn't be nearer the real one than the gap without.", "r²SCAN can choose the wrong magnetic order, or give one to a crystal that really has none."], "caution": "The crystal's structure or ground state is in some doubt; see the notes after the results.", "values": {"filled_shells": {"U 6d": {"electrons_per_atom": 1.9, "centre_eV": -3.78, "lower_mark_eV": -5.0, "upper_mark_eV": -2.2}, "U 5f": {"electrons_per_atom": 2.6, "centre_eV": -1.88, "lower_mark_eV": -3.7, "upper_mark_eV": 0.0}, "Hf 5d": {"electrons_per_atom": 1.9, "centre_eV": -3.41, "lower_mark_eV": -4.6, "upper_mark_eV": -2.0}, "N 2p": {"electrons_per_atom": 3.9, "centre_eV": -2.98, "lower_mark_eV": -4.5, "upper_mark_eV": -1.5}}, "shares_within_0.3_eV_of_the_valence_band_top_percent": {"U 5f": 95, "N 2p": 3, "the rest": 2}, "shares_within_0.3_eV_of_the_conduction_band_bottom_percent": {"U 5f": 95, "N 2p": 2, "U 6d": 1, "Hf 5d": 1, "the rest": 2}, "shares_of_the_highest_filled_state_percent": {"U 5f": 95, "N 2p": 3, "the rest": 1}, "shares_of_the_lowest_empty_state_percent": {"U 5f": 93, "N 2p": 3, "Hf 5d": 1, "U 6d": 1, "the rest": 2}}, "structure": {"cell": {"a": 6.866, "c": 16.903}, "sites": [["Na", "3a", 0, 0, 0], ["Na", "9e", 0.5, 0, 0], ["U", "9d", 0.5, 0, 0.5], ["Hf", "3b", 0, 0, 0.5], ["N", "6c", 0, 0, 0.229], ["N", "18h", 0.1662, 0.8338, 0.1048]], "relaxed_in": "r²SCAN", "starting_structure": "a calculated one from the Alexandria database"}, "ground_state": {"method": "r²SCAN", "program": "our DFT code", "energy_above_hull_meV_per_atom": 8, "magnetic_order": "antiferromagnetic"}, "notes_on_the_results": {"notes": ["The remaining notes are on the crystal's structure and ground state.", "In its magnetic order, a distortion strains the crystal by up to 0.3% and shifts atoms by up to 0.05 Å, which is averaged out in the structure that is given."]}, "run_times": {"this_property": ["Our DFT code, r²SCAN single point with density of states (32 atoms, 5×5×5 k-mesh, 10×10×10 k-mesh for the density of states, spin-polarised): 13 min on 16 vCPUs (Intel Xeon)."]}}